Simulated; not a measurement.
{"formula": "K5PdO2I", "space_group": "P4/mmm", "property": "relaxed structure and formation energy", "method": {"name": "r²SCAN+rVV10", "program": "dft"}, "notes": ["A learned potential took the relaxation's first steps, and DFT finished it. No distortion of lower symmetry was looked for, except any that an order of spins or orbitals brings, so the crystal may be unstable against one.", "The values with spin–orbit coupling rest on a further run, with no atom moved. All the others leave it out.", "The hull is built from a list of measured and predicted phases of these elements, in the same method. Most of those were relaxed by a learned potential and then loosely by DFT, which in a few left the potential's cell as it was.", "In our tests the cohesive energies of 22 transition metals missed by 0.4 eV per atom on average, and a compound carries its elements' errors in proportion.", "A label such as K1 counts that element's sites, in the structure's order.", "Our list of phases has no other structure of this formula, so none was compared."], "caution": "Some of these results are doubtful; see the notes after them.", "values": {"formation_energy_eV_per_atom": -1.158, "energy_above_hull_meV_per_atom": 47, "cohesive_energy_eV_per_atom": 2.96, "band_gap_eV": 0.67, "gap_is_direct": false, "least_direct_gap_eV": 0.76, "density_g_per_cm3": 3.01, "volume_Å3_per_atom": 28.21, "magnetic_order": "none", "formation_energy_with_spin_orbit_eV_per_atom": -1.154, "band_gap_with_spin_orbit_eV": 0.61, "least_direct_gap_with_spin_orbit_eV": 0.7, "dimensions_of_bonding": 3, "is_polar": false, "nearest_neighbours_Å": {"Pd–O": 2.06, "K–O": 2.53, "K–I": 3.72}, "neighbours": {"K1": "2 O at 2.53 Å (180° apart) and 4 I at 3.72 Å [KO₂I₄ octahedron]", "K2": "2 O at 2.63 Å (173° apart), 2 Pd at 3.25 Å, 7 K (4 at 3.72, 2 at 3.76 and 1 at 3.82 Å) and 2 I at 3.76 Å", "Pd": "2 O at 2.06 Å (180° apart)", "O": "1 Pd at 2.06 Å and 5 K (1 at 2.53 and 4 at 2.63 Å) [OPdK₅ octahedron, angles 87 to 93°]", "I": "12 K (4 at 3.72 and 8 at 3.76 Å) [IK₁₂ cuboctahedron]"}, "lowest_mixture_of_other_formulas": [{"formula": "K3OI", "space_group": "Pm-3m", "share_of_atoms": 0.556, "formation_energy_eV_per_atom": -1.441, "structure_is_from": "the Materials Project"}, {"formula": "K2O", "space_group": "Fm-3m", "share_of_atoms": 0.333, "formation_energy_eV_per_atom": -1.214, "structure_is_from": "the Materials Project"}, {"formula": "Pd", "share_of_atoms": 0.111}], "energy_above_that_mixture_meV_per_atom": 47}, "structure": {"cell": {"a": 5.258, "c": 9.185}, "sites": [["K", "1a", 0, 0, 0], ["K", "4i", 0, 0.5, 0.2921], ["Pd", "1b", 0, 0, 0.5], ["O", "2g", 0, 0, 0.2752], ["I", "1c", 0.5, 0.5, 0]], "relaxed_in": "r²SCAN+rVV10", "before_relaxation": {"source": "a calculated one from the Alexandria database", "space_group": "P4/mmm", "cell": {"a": 5.389, "c": 9.347}, "sites": [["K", "1a", 0, 0, 0], ["K", "4i", 0, 0.5, 0.2932], ["Pd", "1b", 0, 0, 0.5], ["O", "2g", 0, 0, 0.276], ["I", "1c", 0.5, 0.5, 0]]}}, "notes_on_the_results": {"notes": ["With a gap as narrow as this crystal's, r²SCAN+rVV10 can put the wrong valley lowest, as it does in Ge.", "The formation energy is relative to bcc K, fcc Pd (ferromagnetic in r²SCAN+rVV10, unlike the real metal; the moments lower that metal by about 10 meV per Pd atom), O₂ molecules and solid I₂.", "No moments survive from a start with parallel spins.", "The band gap is indirect, from Z to X. The least direct gap lies at X.", "In our tests on compounds of Rh, Ir, Pd, Pt or Au with oxygen or a halogen, so narrow a gap in r²SCAN+rVV10 was typically 45 to 65% narrower than HSE06's, which may itself be too wide."], "on_the_method": {"known_error": "On compounds with a large volume per atom in our tests, it missed measured formation enthalpies by 0.06 eV per atom and volumes by 1.7% on average. Its competing phases and elements may have used any of our builds. Put on one zero, their energies agreed within 0.13 meV per atom in nine of ten, but about one magnetic run in fifty ended in another state."}}, "run_times": {"relaxation_and_ground_state": ["The learned potential PET-MAD, first guess at the structure, which DFT may not use (9 atoms): 13 s on 4 vCPUs (AMD EPYC).", "r²SCAN+rVV10 single point, 4 runs (9 atoms): from 4 s (75 k-points) to 7 s (144 k-points) on 4 vCPUs (AMD EPYC), summing to 24 s.", "r²SCAN+rVV10 relaxation (9 atoms, 64 k-points, 4 steps): 16 s on 4 vCPUs (Intel Xeon).", "r²SCAN+rVV10 single point with band energies (9 atoms, 100 k-points, bands at 68 k-points): 13 s on 16 vCPUs (AMD EPYC).", "r²SCAN+rVV10 single point with band energies (9 atoms, 100 k-points, bands at 15 k-points): 6 s on 4 vCPUs (AMD EPYC).", "r²SCAN+rVV10+SOC single point with band energies (9 atoms, 75 k-points, bands at 9 k-points): 15 s on 16 vCPUs (AMD EPYC).", "Together these used 11 vCPU-minutes."]}}